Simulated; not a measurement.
{"formula": "Sr(BF4)2", "space_group": "P-3m1", "property": "Seebeck coefficient against doping and temperature", "of": {"carriers": "holes"}, "method": {"name": "Boltzmann equation at a constant relaxation time, on HSE06's bands with spin–orbit coupling, as our own script fitted them to its levels and r²SCAN's", "program": "The DFT code and BoltzTraP2 26.3.1", "known_error": "In our only tests with gaps over 1 eV in r²SCAN, on three oxides and TiCoSb, whose gaps reach 2.2 eV, it fell short of all 14 measured coefficients, typically by a third."}, "notes": ["BoltzTraP2 interpolated the bands from 66 k-points that symmetry leaves distinct, and misses further points near the edges by about 1 meV.", "Each mass is that of one parabolic band with as many holes and the same conductivity or Seebeck coefficient.", "The values without an axis are for grains of all orientations side by side.", "While one sign of carrier conducts, the coefficient depends on how the relaxation time changes with energy, and not on its length. The second set of values has scattering in proportion to the density of states, which in doped crystals missed measurements by more, nearly always falling short, and sometimes had the wrong sign.", "Doping only moves the Fermi level in the static crystal's bands, which is crude at 10²¹ per cm³. Phonon drag and polarons are left out, and whether the crystal can be so doped or so heated isn't calculated.", "The remaining notes are on the crystal's structure and ground state.", "The gap of a halide in r²SCAN+rVV10 is typically 25 to 35% too narrow, by our tests."], "caution": "Some of these results are doubtful; see the notes after them.", "structure": {"cell": {"a": 5.799, "c": 4.705}, "sites": [["Sr", "1a", 0, 0, 0], ["B", "2d", "1/3", "2/3", 0.3863], ["F", "2d", "1/3", "2/3", 0.6772], ["F", "6i", 0.2019, 0.7981, 0.2799]], "relaxed_in": "r²SCAN+rVV10", "starting_structure": "a calculated one from the Alexandria database"}, "values": {"net_doping_per_cm3": [1e+18, 1e+19, 1e+20, 1e+21], "seebeck_coefficient_microvolt_per_K": {"300 K": [800, 602, 405, 218], "600 K": [879, 681, 483, 286], "900 K": [912, 714, 516, 317]}, "seebeck_coefficient_with_scattering_by_density_of_states_microvolt_per_K": {"300 K": [709, 510, 315, 141], "600 K": [823, 625, 427, 235], "900 K": [878, 680, 482, 286]}, "seebeck_coefficient_by_axis_microvolt_per_K": {"a": {"300 K": [802, 604, 407, 220], "600 K": [877, 679, 480, 283], "900 K": [904, 705, 507, 308]}, "c": {"300 K": [797, 599, 402, 213], "600 K": [884, 685, 487, 291], "900 K": [927, 729, 531, 333]}}, "conductivity_over_relaxation_time_1e18_per_ohm_m_s": {"300 K": [0.0026, 0.026, 0.26, 2.5], "600 K": [0.0018, 0.018, 0.18, 1.8], "900 K": [0.0014, 0.014, 0.14, 1.4]}, "conductivity_over_relaxation_time_by_axis_1e18_per_ohm_m_s": {"a": {"300 K": [0.0026, 0.026, 0.26, 2.4], "600 K": [0.0018, 0.018, 0.18, 1.8], "900 K": [0.0013, 0.013, 0.13, 1.3]}, "c": {"300 K": [0.0027, 0.027, 0.27, 2.6], "600 K": [0.0019, 0.019, 0.19, 1.8], "900 K": [0.0015, 0.015, 0.15, 1.5]}}, "fermi_level_below_the_valence_band_top_eV": {"300 K": [-0.17, -0.11, -0.05, 0.01], "600 K": [-0.41, -0.29, -0.18, -0.05], "900 K": [-0.68, -0.5, -0.32, -0.14]}, "conductivity_mass_in_electron_masses": {"300 K": [11, 11, 11, 11], "600 K": [15, 15, 15, 16], "900 K": [20, 20, 20, 21]}, "seebeck_mass_in_electron_masses": {"300 K": [11, 11, 11, 11], "600 K": [9.9, 9.9, 9.9, 9.8], "900 K": [8.5, 8.5, 8.5, 8.4]}, "highest_power_factor_over_relaxation_time_1e10_W_per_m_K2_s": {"300 K": 12, "600 K": 15, "900 K": 14}, "doping_at_that_power_factor_per_cm3": {"300 K": 1e+21, "600 K": 1e+21, "900 K": 1e+21}, "seebeck_coefficient_at_that_power_factor_microvolt_per_K": {"300 K": 218, "600 K": 286, "900 K": 317}, "gap_of_these_bands_eV": 10.19}, "ground_state": {"method": "r²SCAN+rVV10", "program": "dft", "energy_above_hull_meV_per_atom": 42, "magnetic_order": "none"}, "notes_on_the_results": {"notes": ["The holes are so heavy that they may hop rather than move in bands, which the calculation assumes.", "The bands are r²SCAN's, corrected by a fit to HSE06's own levels at 48 k-points. Near the edges the fit misses a point that is left out of it by about 1 meV, on average.", "The bands have a gap of 10.19 eV, against a gap of 8.72 eV in r²SCAN with spin–orbit coupling.", "Within 0.3 eV of their top, the valence bands have maxima at A (one valley), at A (one valley, 0.03 eV lower), at H (one valley, 0.21 eV lower) and at L (one valley, 0.23 eV lower). Valleys with a barrier of under 15 meV between them count as one.", "The highest power factor is sought among the dopings of 10¹⁷ to 10²¹ per cm³ that give the coefficient the carriers' own sign, and leave the Fermi level within 0.5 eV of the gap. At 300, 600 and 900 K it is still rising at one of those limits.", "The remaining notes are on the crystal's structure and ground state.", "The crystal's relaxation moved far from the starting structure.", "The crystal lies 42 meV per atom above another structure of this formula, one built by analogy with a form of BaB₂F₈, in space group C2/m.", "Another structure of this formula, in space group Pbca, lies 38 meV per atom below the crystal."]}, "run_times": {"this_property": ["r²SCAN single point, 2 runs (11 atoms): 5 s (80 k-points) and 12 s (384 k-points) on 4 vCPUs (AMD EPYC).", "r²SCAN single point with band energies, 2 runs (11 atoms, 80 k-points): 9 s (bands at 12 k-points) and 10 s (bands at 68 k-points) on 4 vCPUs (AMD EPYC).", "r²SCAN+SOC single point with band energies, 3 runs (11 atoms, 80 k-points): from 9 s (bands at 51 k-points) to 9 s (bands at 12 k-points) on 16 vCPUs (Intel Xeon), summing to 27 s.", "Gaussian-process model of a hybrid's correction to the bands, 3 runs: 1 to 2 s each on 4 vCPUs (AMD EPYC), summing to 5 s.", "HSE06+SOC single point with band energies, 2 runs (11 atoms, 48 k-points, light settings): 50 s (bands at 16 k-points) and 2.2 min (bands at 20 k-points) on 16 vCPUs.", "BoltzTraP2, band interpolation and Boltzmann transport (11 atoms, 11 bands, 66 irreducible k-points): 5 s on 4 vCPUs (AMD EPYC).", "BoltzTraP2, band interpolation and search for valleys (11 atoms, 11 bands, 66 irreducible k-points): 3 s on 4 vCPUs (AMD EPYC).", "Together these used 60 vCPU-minutes."]}}